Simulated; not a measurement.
{"formula": "Na2Ca3Si3O10", "space_group": "C2/c", "property": "dielectric response", "method": {"name": "r²SCAN perturbation theory, at 0 K", "program": "dft", "known_error": "In our tests against measurements, in r²SCAN, electronic permittivities of main-group and closed-shell compounds were typically 4% too high (65 crystals), and static ones under 20 were 4% off (85, mostly measured at room temperature)."}, "notes": ["The indices and the reflectance, at normal incidence, hold well below the gap and above the vibrations, and the polarisability is by Clausius and Mossotti's relation. A single permittivity is a mean over directions, and the single index and the reflectance follow from the mean electronic permittivity. The principal indices are listed lowest first, and the birefringence is their spread.", "Tensors have x along a and y in the plane of a and b, and a Born tensor is that of the atom at its site's listed position, with a row for each direction of the field. An element's sites are numbered in the structure's order.", "The listed frequencies are harmonic, at Γ and transverse, with each degenerate set given once. Stability away from Γ wasn't calculated.", "The remaining notes are on the crystal's structure and ground state.", "The gap in r²SCAN is typically 20 to 30% too narrow, by our tests."], "structure": {"cell": {"a": 16.286, "b": 5.134, "c": 11.315, "beta": 93.16}, "sites": [["Na", "8f", 0.0441, 0.232, 0.9656], ["Ca", "4c", 0.25, 0.25, 0], ["Ca", "8f", 0.1519, 0.2363, 0.7074], ["Si", "4e", 0, 0.2042, 0.25], ["Si", "8f", 0.1512, 0.312, 0.3964], ["O", "8f", 0.043, 0.0366, 0.1507], ["O", "8f", 0.0677, 0.4146, 0.314], ["O", "8f", 0.1413, 0.4392, 0.5261], ["O", "8f", 0.1554, -0.0004, 0.3909], ["O", "8f", 0.227, 0.4635, 0.3375]], "relaxed_in": "r²SCAN", "starting_structure": "a measured one from the Crystallography Open Database"}, "values": {"static_permittivity": 6.85, "electronic_permittivity": 2.64, "ionic_permittivity": 4.21, "refractive_index": 1.63, "principal_refractive_indices": [1.61, 1.625, 1.643], "birefringence": 0.033, "reflectance_below_the_gap": 0.057, "electronic_polarisability_Å3_per_formula_unit": 20.0, "static_permittivity_tensor": [[7.42, 0, -0.09], [0, 6.44, 0], [-0.09, 0, 6.69]], "electronic_permittivity_tensor": [[2.66, 0, 0.05], [0, 2.64, 0], [0.05, 0, 2.63]], "born_charges_e": [{"site": "Na", "mean": 1.07, "tensor": [[1.1, 0.02, -0.04], [0.04, 1.05, 0], [-0.04, 0, 1.07]]}, {"site": "Ca1", "mean": 2.33, "tensor": [[2.15, -0.14, 0.36], [-0.11, 2.63, -0.01], [0.37, -0.08, 2.2]]}, {"site": "Ca2", "mean": 2.33, "tensor": [[2.28, 0.07, -0.04], [0.08, 2.25, 0], [-0.06, -0.07, 2.47]]}, {"site": "Si1", "mean": 3.02, "tensor": [[3.49, 0, 0.21], [0, 2.77, 0], [0.35, 0, 2.81]]}, {"site": "Si2", "mean": 2.86, "tensor": [[2.81, 0.03, 0.21], [0.28, 2.91, 0.1], [0.16, 0.1, 2.85]]}, {"site": "O1", "mean": -1.71, "tensor": [[-1.87, 0.42, 0.17], [0.38, -1.57, -0.23], [0.13, -0.22, -1.7]]}, {"site": "O2", "mean": -1.81, "tensor": [[-2.21, -0.3, -0.67], [-0.32, -1.63, -0.09], [-0.67, -0.09, -1.59]]}, {"site": "O3", "mean": -1.79, "tensor": [[-1.47, -0.09, 0.09], [-0.15, -1.63, -0.08], [0.12, -0.13, -2.28]]}, {"site": "O4", "mean": -1.8, "tensor": [[-1.47, 0.21, -0.2], [0.17, -2.32, -0.05], [-0.2, -0.05, -1.6]]}, {"site": "O5", "mean": -1.83, "tensor": [[-2.01, -0.11, 0.2], [-0.15, -1.75, 0.1], [0.21, 0.08, -1.72]]}], "infrared_active_frequencies_cm-1": [97, 113, 127, 138, 152, 157, 164, 165, 175, 191, 200, 202, 213, 213, 215, 220, 237, 242, 242, 261, 272, 276, 288, 288, 295, 295, 328, 345, 357, 367, 372, 409, 410, 428, 432, 440, 488, 493, 508, 519, 524, 569, 681, 687, 827, 850, 899, 918, 924, 936, 961, 983, 999, 1002], "permittivity_that_each_adds": [0.0, 0.18, 0.06, 0.06, 0.07, 0.01, 0.08, 0.01, 0.03, 0.06, 0.09, 0.07, 0.02, 0.29, 0.02, 0.21, 0.0, 0.06, 0.26, 0.15, 0.14, 0.23, 0.04, 0.45, 0.1, 0.1, 0.15, 0.01, 0.01, 0.0, 0.02, 0.07, 0.0, 0.35, 0.06, 0.12, 0.0, 0.0, 0.01, 0.05, 0.01, 0.01, 0.01, 0.03, 0.17, 0.0, 0.01, 0.14, 0.02, 0.02, 0.07, 0.0, 0.04, 0.03], "other_optical_frequencies_cm-1": [96, 118, 127, 128, 137, 161, 164, 179, 180, 191, 193, 205, 218, 222, 237, 244, 256, 259, 262, 266, 270, 282, 291, 300, 303, 346, 348, 361, 377, 391, 432, 435, 485, 499, 501, 514, 543, 557, 572, 691, 692, 837, 854, 905, 912, 913, 929, 936, 980, 989, 1026], "highest_polar_longitudinal_frequency_cm-1": 1061}, "ground_state": {"method": "r²SCAN", "program": "dft", "energy_above_hull_meV_per_atom": 0, "magnetic_order": "none"}, "notes_on_the_results": {"notes": ["Of the 4.21 that the ions add to the mean permittivity, 0.45 comes from the vibration at 288 cm⁻¹ (kinetic energy 49% O and 44% Ca) and 0.35 from that at 428 cm⁻¹ (67% O and 32% Si). The lowest vibration that adds 0.1 or more is at 113 cm⁻¹ (35% Na, 28% O and 26% Ca), and adds 0.18. The polar vibrations' mean frequency, weighted by what each adds and taken over inverse squares, is 240 cm⁻¹.", "The lowest optical vibration's kinetic energy is 47% O, 29% Ca and 20% Si, and the highest one's 53% O and 47% Si.", "The structure's symmetry forbids piezoelectricity."]}, "run_times": {"this_property": ["r²SCAN DFPT Γ-point phonons, permittivity and Born charges with their ground state (36 atoms, 24 k-points, further k-points of its own for the field's response): 7 s on one H100 GPU."]}}